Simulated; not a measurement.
{"material": "amorphous Ag₂₂Se₇₈", "family": "selector and phase-change alloys", "design": {"base": "Se", "second": "Ag", "second_percent": 22, "third": null, "third_percent": 0, "fourth": null, "fourth_percent": 0}, "nominal_atomic_percent": {"Ag": 22.0, "Se": 78.0}, "method": "One cell of this glass, which learned potentials quenched from the melt and DFT then relaxed. One cell's values scatter about the glass's. The melts were cooled under a load, which was chosen to bring six trial glasses near their measured densities. So fast a quench leaves more disorder than a real glass has, and the composition may really crystallise or unmix. VASP then calculated the cells in r²SCAN+rVV10 at one k-point, without spin. A cell counts as relaxed if no force is over 0.15 eV/Å. A learned potential proposes how the ions follow a strain or a field, and directions in which it slides are pinned. That can leave one cell's modulus a fifth too high. The moduli are Voigt's averages, an upper bound. Neighbours are counted within 0.4 Å of the sum of their covalent radii but not across four-membered rings, and their means are over the atoms. The mean bond length averages each kind of bond's median. The formation energy is from the elements' crystals and molecules, whose runs had their own cutoff and k-meshes, with no correction. The electrons' responses are plain r²SCAN's. The spectrum is of independent electrons on a finer mesh, with the empty bands raised by HSE06's shift. Tauc's line is fitted where α is 100,000 to 400,000 per cm. The index is at 1550 nm, from that spectrum alone. The index leaves out the defects' absorption, below the Tauc gap or under 0.25 eV in r²SCAN. A nearly gapless cell's index can be a fifth from the others'.", "check_against_measurements": {"summary": "Against measurements on chalcogenide films and glasses, this method's mean error, and its root-mean-square error in a change, were: density 3% low and 4% (32 cases, and 1 with no value); Young's modulus 14% low and 20% (32 cases); index 7% high and 11% (18 cases); dielectric constant κ 4% high and 24% (8 cases, and 2 with no value); Tauc gap 22% low and 29% (27 cases). Over amorphous materials of all sorts, they were 1% high and 2% for 50 bond lengths, and 1% high and 13% for 53 coordination numbers. Between like materials the Tauc gap did no better than predicting no change. There were too few cases to judge dielectric constant κ. No formation energy or thermal conductivity was compared.", "properties": {"density": {"bar": "met", "least_change_taken_as_resolved": "10%"}, "Young's modulus": {"bar": "missed, with an error in a change of 20%, against a bar of 13% and 44% for predicting no change", "least_change_taken_as_resolved": "22%"}, "refractive index": {"bar": "missed, with an error in a change of 11%, against a bar of 3.5% and 22% for predicting no change", "least_change_taken_as_resolved": "13%"}, "mean bond length": {"bar": "missed, with an error in a change of 2.7% among films, against a bar of 2% and 22% for predicting no change", "least_change_taken_as_resolved": "4%"}, "mean coordination number": {"bar": "missed, with an error in a change of 13% (15% among films), against a bar of 10% and 69% for predicting no change", "least_change_taken_as_resolved": "17%"}}, "failed": {"Tauc gap, between like materials": "an error in a change of 29%, against a bar of 9% and 24% for predicting no change"}}, "atoms_in_the_cell": {"Ag": 22, "Se": 78}, "density_g_per_cm3": 5.505, "youngs_modulus_gpa": 23.491, "mean_coordination": 3.28, "mean_bond_length_angstrom": 2.581, "formation_energy_ev_per_atom": 0.065, "bulk_modulus_gpa": 24.967, "shear_modulus_gpa": 8.745, "failures": [], "structure_from_the_learned_potential": {"cubic_cell_side_angstrom": 13.646, "positions_angstrom": {"Ag": [[13.196, 8.439, 9.604], [3.993, 2.882, 4.087], [9.752, 1.44, 6.301], [2.978, 9.824, 0.891], [5.711, 0.609, 6.936], [11.665, 6.639, 1.61], [9.796, 2.786, 1.103], [4.481, 7.395, 1.819], [1.616, 10.338, 8.39], [5.838, 4.775, 7.907], [9.094, 11.287, 4.244], [1.9, 4.504, 9.7], [10.261, 11.284, 9.004], [11.568, 2.598, 10.704], [8.747, 5.572, 11.58], [3.761, 12.287, 12.202], [5.337, 11.628, 5.901], [5.767, 4.454, 2.318], [0.144, 2.251, 5.519], [9.583, 5.25, 4.903], [7.449, 1.716, 13.299], [0.39, 9.384, 4.363]], "Se": [[11.697, 1.718, 13.334], [4.815, 0.612, 3.065], [8.297, 9.288, 7.308], [12.943, 11.024, 9.603], [10.223, 8.952, 10.531], [6.099, 11.821, 1.387], [10.895, 13.289, 12.574], [6.783, 12.529, 10.113], [5.392, 7.07, 9.094], [11.563, 1.686, 4.311], [9.584, 12.956, 2.368], [1.543, 3.606, 13.205], [6.828, 8.005, 0.678], [1.512, 13.608, 12.725], [13.182, 6.103, 13.22], [13.303, 5.9, 9.541], [11.721, 9.876, 1.405], [3.823, 9.819, 6.937], [11.737, 12.257, 1.821], [13.041, 5.183, 5.416], [11.231, 5.003, 7.021], [11.917, 5.331, 11.365], [5.913, 5.038, 11.89], [8.061, 0.896, 8.362], [1.071, 6.295, 6.688], [7.826, 6.286, 6.709], [10.987, 9.222, 4.606], [10.001, 12.458, 6.573], [5.021, 12.181, 8.636], [1.511, 2.364, 3.101], [9.254, 10.358, 12.225], [9.509, 9.373, 0.703], [2.966, 1.821, 13.378], [7.573, 2.496, 2.511], [7.478, 2.765, 9.563], [5.47, 3.451, 13.564], [13.43, 0.08, 7.065], [3.119, 7.112, 9.226], [4.391, 6.205, 5.551], [1.739, 12.498, 6.86], [13.296, 11.151, 11.925], [3.409, 1.7, 7.913], [0.42, 3.814, 1.741], [6.026, 3.036, 5.897], [3.014, 10.294, 10.615], [1.35, 9.425, 12.004], [10.227, 13.634, 10.357], [7.84, 6.142, 1.714], [3.072, 8.895, 4.918], [1.222, 13.022, 2.924], [7.297, 9.818, 5.339], [5.275, 10.429, 13.353], [0.405, 2.309, 9.869], [4.193, 3.31, 9.435], [9.639, 5.421, 0.38], [5.775, 0.344, 11.599], [8.695, 7.344, 9.804], [0.164, 8.484, 6.814], [8.134, 2.991, 4.843], [3.658, 5.451, 3.458], [11.206, 2.9, 7.984], [6.512, 13.326, 4.419], [2.564, 6.549, 11.561], [12.129, 12.329, 5.615], [1.585, 0.386, 10.379], [4.675, 6.976, 12.548], [0.935, 10.778, 2.259], [8.019, 12.885, 0.392], [0.301, 7.12, 2.871], [10.724, 8.715, 6.873], [1.81, 7.325, 1.109], [3.002, 13.152, 4.434], [9.864, 7.419, 3.381], [6.578, 6.868, 4.88], [2.423, 3.132, 6.338], [8.962, 2.924, 11.398], [4.58, 9.609, 3.339], [11.172, 3.74, 3.298]]}}, "structure_relaxed_by_dft": {"cubic_cell_side_angstrom": 13.704, "positions_angstrom": {"Ag": [[13.206, 8.482, 9.8], [4.044, 3.003, 4.263], [9.811, 1.424, 6.396], [3.063, 9.984, 0.989], [5.611, 0.602, 6.972], [11.718, 6.624, 1.551], [9.718, 2.639, 1.14], [4.651, 7.38, 1.993], [1.695, 10.144, 8.557], [5.584, 4.837, 7.966], [9.201, 11.396, 4.311], [1.892, 4.565, 9.586], [10.581, 11.483, 9.187], [11.54, 2.571, 10.661], [8.918, 5.7, 11.612], [3.835, 12.436, 12.189], [5.594, 11.52, 5.985], [5.62, 4.494, 2.316], [0.068, 2.165, 5.63], [9.685, 5.325, 4.855], [7.534, 1.776, 13.224], [0.315, 9.481, 4.268]], "Se": [[11.674, 1.773, 13.37], [4.952, 0.722, 3.24], [8.381, 9.02, 7.034], [13.212, 11.054, 9.806], [10.244, 9.061, 10.513], [6.005, 12.294, 1.106], [11.043, 13.323, 12.631], [6.805, 12.657, 10.092], [5.321, 7.182, 9.086], [11.552, 1.56, 4.409], [9.615, 13.017, 2.372], [1.505, 3.674, 13.429], [6.84, 8.013, 0.717], [1.538, 13.654, 12.804], [13.181, 6.14, 13.248], [13.298, 5.968, 9.557], [11.667, 9.955, 1.358], [3.762, 9.92, 6.834], [11.776, 12.316, 1.861], [12.975, 5.296, 5.455], [11.231, 4.928, 7.071], [11.914, 5.328, 11.397], [6.005, 5.065, 11.928], [8.086, 0.964, 8.307], [0.936, 6.427, 6.71], [7.95, 6.451, 6.732], [11.137, 9.246, 4.443], [10.116, 12.427, 6.689], [5.059, 12.225, 8.597], [1.502, 2.468, 3.295], [9.217, 10.441, 12.199], [9.45, 9.493, 0.64], [2.956, 1.869, 13.345], [7.497, 2.539, 2.571], [7.587, 2.936, 9.445], [5.545, 3.455, 13.61], [13.608, 13.607, 7.112], [3.03, 7.134, 9.247], [4.417, 6.242, 5.77], [1.785, 12.243, 6.818], [13.455, 11.09, 12.154], [3.354, 1.646, 8.017], [0.225, 3.606, 1.784], [6.099, 2.992, 6.071], [3.182, 10.28, 10.745], [1.657, 9.513, 12.303], [10.146, 0.013, 10.484], [7.871, 6.124, 1.713], [2.974, 8.964, 4.833], [1.26, 13.151, 3.003], [7.399, 9.726, 5.087], [5.312, 10.541, 13.404], [0.396, 2.474, 10.244], [4.124, 3.253, 9.552], [9.692, 5.439, 0.402], [5.781, 0.446, 11.525], [8.651, 7.465, 9.832], [0.082, 8.654, 6.761], [8.155, 3.02, 4.909], [3.637, 5.565, 3.601], [11.546, 2.779, 7.923], [6.596, 13.377, 4.57], [2.599, 6.515, 11.623], [12.206, 12.35, 5.625], [1.316, 0.392, 10.428], [4.69, 6.949, 12.546], [0.941, 10.923, 2.223], [8.137, 13.016, 0.257], [0.275, 7.122, 2.771], [11.008, 8.69, 6.745], [1.9, 7.193, 1.111], [3.075, 13.171, 4.469], [9.994, 7.43, 3.288], [6.617, 6.539, 4.866], [2.357, 3.093, 6.447], [8.997, 3.037, 11.329], [4.439, 9.779, 3.274], [11.061, 3.533, 3.306]]}}, "run_times": ["melt and quench on the learned potential PET-MAD-S 1.6 (with VASP's single points, to correct its pressure), 6 runs (100 atoms): 5,624 to 7,429 s each on 4 vCPUs (AMD EPYC).", "r²SCAN+rVV10 relaxation in VASP, 6 runs (100 atoms): 662 to 2,153 s each on 16 vCPUs (AMD EPYC, Intel Xeon).", "a step, with no result, 4 runs: 117 to 180 s each on 16 vCPUs (AMD EPYC).", "r²SCAN+rVV10 elastic constants in VASP, 6 runs (100 atoms): 1,041 to 2,858 s each on 16 vCPUs (AMD EPYC).", "HSE06 levels in VASP, 4 runs (100 atoms): 174 to 745 s each on 16 vCPUs (AMD EPYC, Intel Xeon).", "r²SCAN optical spectrum in VASP, 4 runs (100 atoms): 540 to 1,281 s each on 16 vCPUs (AMD EPYC, Intel Xeon)."]}